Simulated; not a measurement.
{"formula": "CaCu2Al2", "space_group": "I4/mmm", "property": "orbital make-up of the electronic states", "method": {"name": "r²SCAN, with Löwdin's projections of the states", "program": "our DFT code", "known_error": "In our tests on 61 crystals, our DFT code and VASP agreed within 0.05 eV on a centre and 1 point on a share nine times in ten, but another choice of orbitals often changes a share by 10 to 60% of itself, and typically moves a centre by 0.1 eV, or by 0.3 for an early metal's d and 0.7 for a metal's p."}, "notes": ["Our DFT code projects the states on free atoms' orbitals, made orthogonal by Löwdin's method, and our own script averages over energy, so counts and shares are approximate.", "A shell's centre is the mean energy of the middle 80% of its filled states, over all its element's atoms, and its marks are the means around their 10% and 90% points. Its count includes its share of the bonds, so a formally empty shell has one too.", "Energies are from the Fermi level, and states are counted down to −12 eV, or −17 for Al 3p. A shell may have gaps between its marks, so its centre is a mean and needn't be a level. Weight in a distant band can pull a mark far out, and the centre too.", "Densities of states are of both spins, and are converged to about 5%, except beside narrow peaks and in dips. Those at the Fermi level are averaged over about 0.1 eV, so beside a steep edge they take in its tail.", "The rest of the states lies in shells that aren't named, such as most elements' outer s, or in no orbital, as between the atoms. Most metals' empty p shells aren't projected on, so their neighbours' counts and shares take in part of that weight.", "The empty d shell of Ca is projected on for the shares, and not for the counts.", "The d shell of Ca is wide enough to take in part of the neighbours' states, so its weight at the Fermi level can be too high."], "structure": {"cell": {"a": 4.076, "c": 10.654}, "sites": [["Ca", "2a", 0, 0, 0], ["Cu", "4e", 0, 0, 0.3839], ["Al", "4d", 0, 0.5, 0.25]], "relaxed_in": "r²SCAN", "starting_structure": "a calculated one from the Alexandria database"}, "values": {"filled_shells": {"Cu 3d": {"electrons_per_atom": 9.8, "centre_eV": -3.41, "lower_mark_eV": -4.0, "upper_mark_eV": -2.6}, "Al 3p": {"electrons_per_atom": 2.6, "centre_eV": -2.99, "lower_mark_eV": -6.8, "upper_mark_eV": -0.4}}, "states_at_the_fermi_level_per_eV_per_atom": 0.48, "mean_states_per_eV_per_atom_in_ranges_from_the_fermi_level": {"−1.5 to 0 eV": 0.45, "−0.3 to 0 eV": 0.5, "0 to 0.3 eV": 0.43, "0 to 1.5 eV": 0.35}, "shares_at_the_fermi_level_percent": {"Al 3p": 47, "Ca 3d": 21, "Cu 3d": 11, "the rest": 21}, "states_at_the_fermi_level_per_eV_per_atom_of_its_element": {"Ca 3d": 0.5, "Cu 3d": 0.13, "Al 3p": 0.56}}, "ground_state": {"method": "r²SCAN", "program": "our DFT code", "energy_above_hull_meV_per_atom": 45, "magnetic_order": "none"}, "notes_on_the_results": {"notes": ["Within 1.5 eV of the Fermi level the density of states, per eV and atom and averaged over about 0.1 eV, is highest (0.55) at −0.45 eV. Within 1.5 eV of the Fermi level it is lowest (0.27) at +1.30 eV."]}, "run_times": {"this_property": ["Our DFT code, r²SCAN single point with density of states, 2 runs (5 atoms, 9×9×9 k-mesh, 17×17×17 k-mesh for the density of states): 21 to 24 s each on 4 vCPUs (AMD EPYC).", "Of these, the runs added for the analysis of the shells (methods run: r²SCAN) used 96 vCPU-seconds.", "Of these, the runs added for the analysis of the Fermi level (methods run: r²SCAN) used 84 vCPU-seconds.", "A calculation may also rest on runs that weren't added for it."]}}